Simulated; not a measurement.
{"formula": "Rb2GdGaSi4O12", "space_group": "C2/c", "property": "magnetic ground state among collinear orders", "method": {"name": "r²SCAN", "program": "dft", "known_error": "On compounds whose moments are Gd's in our tests, it told rightly whether a magnet has a net moment or is an antiferromagnet in 74 of 88, and gave a net moment to 14 of the 68 antiferromagnets. Its competing phases and elements may have used any of our builds. Put on one zero, their energies agreed within 0.13 meV per atom in nine of ten, but about one magnetic run in fifty ended in another state."}, "notes": ["The moments are spins alone, and a site's is that within a sphere whose radius is about 0.4 of its atom's shortest bond.", "The gap in r²SCAN is typically 20 to 30% too narrow, by our tests."], "caution": "Some of these results are doubtful; see the notes after them.", "structure": {"cell": {"a": 26.994, "b": 7.323, "c": 14.933, "beta": 123.27}, "sites": [["Rb", "8f", 0.0353, 0.2355, 0.4545], ["Rb", "8f", 0.1916, 0.0049, 0.9657], ["Gd", "8f", 0.2309, 0.2179, 0.7505], ["Ga", "8f", 0.0697, 0.199, 0.7258], ["Si", "8f", 0.0621, 0.2708, 0.922], ["Si", "8f", 0.1194, 0.1417, 0.1605], ["Si", "8f", 0.1622, 0.4756, 0.2959], ["Si", "8f", 0.1673, 0.4705, 0.508], ["O", "8f", 0.0056, 0.3252, 0.6208], ["O", "8f", 0.0672, 0.1381, 0.8412], ["O", "8f", 0.0729, 0.0105, 0.1652], ["O", "8f", 0.0923, 0.1549, 0.0324], ["O", "8f", 0.0972, 0.4616, 0.9415], ["O", "8f", 0.1126, 0.3442, 0.2005], ["O", "8f", 0.1407, 0.312, 0.772], ["O", "8f", 0.172, 0.2935, 0.5752], ["O", "8f", 0.176, 0.4032, 0.4108], ["O", "8f", 0.1874, 0.0779, 0.2266], ["O", "8f", 0.2119, 0.3651, 0.0736], ["O", "8f", 0.2224, 0.4795, 0.2985]], "relaxed_in": "r²SCAN", "starting_structure": "a measured one from the Crystallography Open Database"}, "values": {"magnetic_order": "antiferromagnetic", "kind_of_order_is_decided_in_this_method": false, "net_moment_μB_per_formula_unit": 0.0, "site_moments_μB": {"Gd": [6.85, -6.85]}, "list_of_orders": [{"order": "spins opposed in all of the Gd–Gd pairs at 3.81 Å, all at 6.96 Å and none at 10.92 Å", "energy_meV_per_magnetic_atom": -0.3}, {"order": "spins opposed in all of the Gd–Gd pairs at 3.81 Å, none at 6.96 Å and all at 10.92 Å", "energy_meV_per_magnetic_atom": -0.3}, {"order": "the ground state's order (spins opposed in all of the Gd–Gd pairs at 3.81 Å, all at 6.96 Å and all at 10.92 Å)", "energy_meV_per_magnetic_atom": -0.3}, {"order": "spins opposed in all of the Gd–Gd pairs at 3.81 Å, none at 6.96 Å and none at 10.92 Å", "energy_meV_per_magnetic_atom": -0.3}, {"order": "parallel spins", "energy_meV_per_magnetic_atom": 0}]}, "ground_state": {"method": "r²SCAN", "program": "dft", "energy_above_hull_meV_per_atom": 0}, "notes_on_the_results": {"notes": ["By their coarse meshes of k-points, the list's energies can be several meV off.", "The lowest orders that were compared lie within 1 meV per magnetic atom of each other, so in this method the crystal would order only below about 10 K, if at all, unless other pairs of spins couple more strongly.", "The magnetic order is undecided, since the lowest states are too close to rank with confidence. One of them has a net moment of 3.5 μB per formula unit, and the values are for another. Spins are opposed in all of the Gd–Gd pairs at 3.81 Å. The spins form alternating (1 1 −1) layers, 3.0 to 3.5 Å apart.", "This is the lowest state found from 12 collinear starts. The list's distances and energies, per Gd, are from rougher runs with fewer k-points, on the structure relaxed from parallel spins. With the full k-points, and relaxed only where that promised a gain, this state lies 0.3 meV per Gd below parallel spins. Relaxing this order promised next to no gain, so its structure is the one to which the parallel start relaxed. The gap depends on the order: in r²SCAN and on the same k-points, another state, with a net moment of 3.5 μB per formula unit, has a gap that is 0.06 eV narrower. The list leaves out further states, from −0.2 up."]}}